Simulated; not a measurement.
{"formula": "ReB2", "space_group": "P6_3/mmc", "property": "relaxed structure and ground state", "method": {"name": "revPBE+D3", "program": "dft", "in_general": "The crystal is relaxed with density functional theory in a plane-wave PAW code, using revPBE+D3, with spin. That is revPBE, a GGA functional, with the D3(BJ) correction for dispersion forces. DFT starts from a learned potential's guess (PET-MAD or PET-OMat) where that lies near the starting structure, and from the starting structure too where the guess goes far. A few collinear magnetic orders are tried wherever a moment survives, and the relaxation keeps the starting symmetry unless such an order lowers it. All this is at 0 K, for perfectly ordered crystals, without zero-point energy, spin–orbit coupling or a Hubbard U."}, "structure": {"cell": {"a": 2.877, "c": 7.448}, "sites": [["Re", "2c", "1/3", "2/3", 0.25], ["B", "4f", "1/3", "2/3", 0.5478]], "relaxed_in": "revPBE+D3", "starting_structure": "a measured one from the Crystallography Open Database", "before_relaxation": {"space_group": "P6_3/mmc", "cell": {"a": 2.9, "c": 7.478}, "sites": [["Re", "2c", "1/3", "2/3", 0.25], ["B", "4f", "1/3", "2/3", 0.548]]}}, "values": {"volume_Å3_per_atom": 8.9, "density_g_per_cm3": 12.93, "formation_energy_eV_per_atom": -0.495, "band_gap_eV": 0.0, "magnetic_order": "none"}, "measured": ["Measured at an unlisted temperature: a = 2.900 Å and c = 7.478 Å (Acta Crystallographica, 1962; COD 2310090). The relaxed volume is 2.0% smaller. In the measured cell, the relaxed fractional coordinates put every atom within 0.01 Å of its measured place."], "notes_on_the_results": {"notes": ["Relaxed ReB₂: space group P6_3/mmc, 6 atoms in the primitive cell, 8.90 Å³ per atom, 12.93 g/cm³", "Neighbours: Re has 8 B (2 at 2.22 and 6 at 2.24 Å) and 6 Re at 2.88 Å. B has 3 B at 1.81 Å and 4 Re (1 at 2.22 and 3 at 2.24 Å).", "Formation energy: −0.495 eV per atom, from hcp Re (space group P6_3/mmc) and α-rhombohedral B (space group R-3m).", "Magnetism: no moments. No lower state came from starting with parallel spins.", "Band gap (revPBE+D3): none, so it is a metal. The density of states at the Fermi level, averaged over about 0.1 eV, is 0.21 per eV per atom."]}, "run_times": {"this_calculation": ["revPBE+D3 single point, 5 runs (6 atoms): from 1 s (720 k-points, light settings) to 5 s (720 k-points, spin-polarised, light settings) on 4 vCPUs, summing to 17 s.", "revPBE+D3 relaxation, 2 runs (6 atoms): 10 s (2,023 k-points, 5 steps) and 15 s (845 k-points, 6 steps) on 4 vCPUs (AMD EPYC).", "revPBE+D3 single point with band energies (6 atoms, 1,176 k-points, bands at 304 k-points): 4 s on 4 vCPUs (AMD EPYC).", "s-dftd3, D3 dispersion energies at several volumes (6 atoms): 1 s on 4 vCPUs (AMD EPYC).", "Together these used 3.1 vCPU-minutes."]}}